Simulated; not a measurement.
{"formula": "Rb11O5I", "space_group": "C2/m", "property": "relaxed structure and formation energy", "method": {"name": "r²SCAN+rVV10", "program": "dft"}, "notes": ["The values with spin–orbit coupling rest on a further run, with no atom moved. All the others leave it out.", "The hull is built from a list of measured and predicted phases of these elements, in the same method. Most of those were relaxed by a learned potential and then loosely by DFT, which in a few left the potential's cell as it was.", "A label such as Rb1 counts that element's sites, in the structure's order.", "The formation energy is relative to bcc Rb, O₂ molecules and solid I₂."], "caution": "Some of these results are doubtful; see the notes after them.", "values": {"formation_energy_eV_per_atom": -1.124, "energy_above_hull_meV_per_atom": 80, "cohesive_energy_eV_per_atom": 2.58, "band_gap_eV": 0.65, "gap_is_direct": false, "least_direct_gap_eV": 0.78, "density_g_per_cm3": 3.86, "volume_Å3_per_atom": 29.02, "magnetic_order": "none", "formation_energy_with_spin_orbit_eV_per_atom": -1.122, "band_gap_with_spin_orbit_eV": 0.65, "least_direct_gap_with_spin_orbit_eV": 0.78, "dimensions_of_bonding": 3, "is_polar": false, "nearest_neighbours_Å": {"Rb–O": 2.6, "Rb–I": 3.67}, "neighbours": {"Rb1": "4 O at 3.09 Å, 6 Rb (2 at 3.29 and 4 at 3.49 Å) and 2 I at 3.72 Å [RbO₄I₂ octahedron, angles 77 to 103°]", "Rb2": "3 O (1 at 2.60 and 2 at 2.86 Å) [RbO₃, with angles of 97 and 110°]", "Rb3": "3 O (1 at 2.63, 1 at 2.88 and 1 at 2.97 Å), 5 Rb at 3.47 to 3.69 Å and 1 I at 3.72 Å", "Rb4": "3 O (1 at 2.61, 1 at 2.89 and 1 at 3.00 Å), 4 Rb at 3.32 to 3.51 Å and 1 I at 3.67 Å", "O1": "6 Rb (2 at 2.60 and 4 at 2.89 Å)", "O2": "7 Rb at 2.61 to 3.09 Å", "I": "10 Rb (4 at 3.67 and 6 at 3.72 Å)"}, "lowest_mixture_of_other_formulas": [{"formula": "Rb2O", "space_group": "Fm-3m", "share_of_atoms": 0.706, "formation_energy_eV_per_atom": -1.123, "structure_is_from": "the Materials Project"}, {"formula": "Rb3OI", "space_group": "P6_3/mmc", "share_of_atoms": 0.294, "formation_energy_eV_per_atom": -1.397}], "energy_above_that_mixture_meV_per_atom": 80}, "structure": {"cell": {"a": 11.057, "b": 12.925, "c": 7.431, "beta": 111.73}, "sites": [["Rb", "2a", 0, 0, 0], ["Rb", "4i", 0.3203, 0, 0.1536], ["Rb", "8j", 0.0841, 0.2291, 0.8272], ["Rb", "8j", 0.1927, 0.3688, 0.4398], ["O", "2d", 0, 0.5, 0.5], ["O", "8j", 0.1843, 0.1811, 0.1971], ["I", "2c", 0, 0, 0.5]], "relaxed_in": "r²SCAN+rVV10", "before_relaxation": {"source": "a calculated one from the Alexandria database", "space_group": "C2/m", "cell": {"a": 10.008, "b": 14.81, "c": 9.22, "beta": 112.31}, "sites": [["Rb", "2a", 0, 0, 0], ["Rb", "4i", 0.3872, 0, 0.1704], ["Rb", "8j", 0.0871, 0.2108, 0.8557], ["Rb", "8j", 0.2051, 0.3728, 0.5485], ["O", "2d", 0, 0.5, 0.5], ["O", "8j", 0.2124, 0.1505, 0.1487], ["I", "2c", 0, 0, 0.5]]}}, "notes_on_the_results": {"notes": ["DFT reaches this structure both by itself and after a learned potential has taken the relaxation's first steps. No distortion of lower symmetry was looked for, except any that an order of spins or orbitals brings, so the crystal may be unstable against one.", "With a gap as narrow as this crystal's, r²SCAN+rVV10 can put the wrong valley lowest, as it does in Ge.", "The crystal's relaxation moved far from the starting structure.", "No moments survive from a start with parallel spins.", "The band gap is indirect, from the zone-boundary point k = (1, 0, −0.5) to Γ. The least direct gap lies at Γ. Here k is in the reciprocal axes of the conventional cell.", "At its size, the gap in r²SCAN+rVV10 is typically 20 to 40% too narrow, by our tests, and can be under half the real one."], "on_the_method": {"known_error": "On compounds with a large volume per atom in our tests, it missed measured formation enthalpies by 0.06 eV per atom and volumes by 1.7% on average. Its competing phases and elements may have used any of our builds. Put on one zero, their energies agreed within 0.13 meV per atom in nine of ten, but about one magnetic run in fifty ended in another state."}}, "run_times": {"relaxation_and_ground_state": ["The learned potential PET-MAD, first guess at the structure, which DFT may not use (17 atoms): 18 s on 4 vCPUs (Intel Xeon).", "r²SCAN+rVV10 single point, 3 runs (17 atoms): from 13 s to 14 s (both of those: 3×3×3 k-mesh, spin-polarised) on 16 vCPUs, summing to 40 s.", "r²SCAN+rVV10 single point (17 atoms, 24 k-points): 19 s on 4 vCPUs (Intel Xeon).", "r²SCAN+rVV10 relaxation, 4 runs (17 atoms): from 13 s (24 k-points, 2 steps) to 73 s (3×3×3 k-mesh, 8 steps) on 16 vCPUs (Intel Xeon), summing to 2.3 min.", "r²SCAN+rVV10 single point with band energies, 3 runs (17 atoms, 48 k-points): from 19 s (bands at 35 k-points) to 63 s (bands at 108 k-points) on 16 vCPUs (Intel Xeon), summing to 1.7 min.", "r²SCAN+rVV10+SOC single point with band energies (17 atoms, 24 k-points, bands at 11 k-points): 16 s on 16 vCPUs (Intel Xeon).", "Together these used 81 vCPU-minutes."]}}